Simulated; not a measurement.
{"formula": "Y2MoMnSi2C", "space_group": "Cm", "property": "magnetic moments under pressure", "method": {"name": "r²SCAN, from cells of slightly less and more volume with the shape and atoms relaxed, at 0 K", "program": "dft", "known_error": "In our tests of r²SCAN on three strongly magnetic metals, the net moment's fall with pressure was within 12% of the measured one in two of them, but three times too small in YFe₂, and in 29 crystals whose d ln m/d ln V was 1 or more, another meta-GGA found no magnetic order in half, and typically differed by a factor of two in the rest."}, "notes": ["The remaining notes are on the crystal's structure and ground state.", "r²SCAN can give a metal moments that are too large, or that the real one lacks, and can choose the wrong order."], "structure": {"cell": {"a": 10.863, "b": 3.835, "c": 7.048, "beta": 126.08}, "sites": [["Y", "2a", 0, 0, 0], ["Y", "2a", 0.1411, 0, 0.5886], ["Mo", "2a", 0.3667, 0, 0.2129], ["Mn", "2a", 0.7744, 0, 0.3753], ["Si", "2a", 0.4267, 0, 0.6158], ["Si", "2a", 0.7046, 0, 0.9641], ["C", "2a", 0.5741, 0, 0.2955]], "relaxed_in": "r²SCAN", "starting_structure": "a calculated one from the Open Quantum Materials Database"}, "values": {"log_moment_slope_with_log_volume": 2.32, "hydrostatic_bulk_modulus_GPa": 116}, "ground_state": {"method": "r²SCAN", "program": "dft", "energy_above_hull_meV_per_atom": 21, "magnetic_order": "antiferromagnetic"}, "notes_on_the_results": {"notes": ["With 2% less and more volume (steps of 0.02 in ln V), and the shape and atoms relaxed, in the same magnetic order, the pressure changes by +2.43 and −2.22 GPa, which is a bulk modulus of 116 GPa. Each 1% of volume changes a by 0.29%, b by 0.41% and c by 0.30%, and the angles too.", "The integral of the spin density's size, which is 0.51 μB per atom, changes by −4.74% when squeezed and by +4.55% when stretched, so d ln m/d ln V is 2.32."]}, "run_times": {"this_property": ["r²SCAN relaxation in a fixed cell, 7 runs (14 atoms, 450 k-points, spin-polarised): from 52 s (4 steps) to 1.8 min (5 steps) on 16 vCPUs, summing to 8.7 min."]}}